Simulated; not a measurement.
{"formula": "Ca3Cr2Si3O12", "space_group": "Ia-3d", "property": "the elastic constants, and the bulk, shear and Young's moduli, in a hybrid", "method": {"name": "small strains in a hybrid, starting from the crystal as relaxed in B3LYP", "program": "dft", "run_in": "B3LYP", "as_run": ["The DFT code strained the relaxed crystal in B3LYP. Its stresses aren't corrected for its coarse k-mesh, since we make no such correction for a magnetic insulator."], "in_general": "The crystal is strained slightly along each independent direction, in the hybrid that relaxed it and its own magnetic order. Each cell's atoms are relaxed on a coarse k-mesh, and r²SCAN's change of stress on a fine one corrects for that, except in a magnetic or correlated insulator, or where a strain nearly closes r²SCAN's gap. The moduli are Hill's means at 0 K. The DFT code relaxes the crystal and each strained cell's atoms, and gives the stresses. Our own scripts combine them and fit the constants."}, "notes": ["The DFT code strained the relaxed crystal in B3LYP. Its stresses aren't corrected for its coarse k-mesh, since we make no such correction for a magnetic insulator."], "structure": {"cell": {"a": 12.091}, "sites": [["Ca", "24c", 0.125, 0, 0.25], ["Cr", "16a", 0, 0, 0], ["Si", "24d", 0.375, 0, 0.25], ["O", "96h", 0.0394, 0.0465, 0.6547]], "relaxed_in": "B3LYP", "starting_structure": "a measured one from the Crystallography Open Database"}, "values": {"bulk_modulus_in_GPa": 153, "shear_modulus_in_GPa": 94, "Young's_modulus_in_GPa": 234}, "notes_on_the_results": {"notes": ["Elastic constants in GPa (atoms relaxed under strains of about 1%): C₁₁ = 298, C₁₂ = 80.7, C₄₄ = 85.5.", "A polycrystal, by Hill's mean: bulk modulus 153 GPa, shear modulus 94.0 GPa, Young's modulus 234 GPa, Poisson's ratio 0.24."]}, "run_times": {"this_calculation": ["B3LYP relaxation in a fixed cell for the elastic constants, 3 runs (80 atoms, 2 k-points, spin-polarised): from 68 s to 1.8 min (both of those: 5 steps) on 16 vCPUs (AMD EPYC), summing to 4.2 min."]}}